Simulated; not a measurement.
{"formula": "LiSrCoF6", "space_group": "P2_1/c", "property": "a calculation that gave no result", "of": {"calculation": "magnetocrystalline anisotropy", "settings": {"functional": "r2SCAN", "self-consistent": false}}, "method": {"name": "magnetocrystalline anisotropy, for the crystal as relaxed in r²SCAN+U (U = 2.3 eV on Co)", "program": "dft"}, "notes": ["The remaining notes are on the crystal's structure and ground state.", "In our tests on five chlorides and bromides, the gap in r²SCAN with a U was up to 1.5 eV too narrow. We have tested no fluoride, whose gap may be several eV too narrow.", "r²SCAN+U can choose the wrong magnetic order, or give one to a crystal that really has none."], "caution": "The crystal's structure or ground state is in some doubt; see the notes after the results.", "structure": {"cell": {"a": 5.317, "b": 8.605, "c": 10.236, "beta": 93.13}, "sites": [["Li", "4e", 0.2085, 0.0793, 0.2525], ["Sr", "4e", 0.2514, 0.7, 0.501], ["Co", "4e", 0.2934, 0.0825, 0.7415], ["F", "4e", 0.0228, 0.0443, 0.863], ["F", "4e", 0.1127, 0.2334, 0.6364], ["F", "4e", 0.1376, 0.5833, 0.1529], ["F", "4e", 0.3842, 0.2439, 0.3476], ["F", "4e", 0.4081, 0.5965, 0.8547], ["F", "4e", 0.5137, 0.5358, 0.3646]], "relaxed_in": "r²SCAN+U (U = 2.3 eV on Co)", "starting_structure": "a measured one from the Crystallography Open Database"}, "ground_state": {"method": "r²SCAN+U", "program": "dft", "energy_above_hull_meV_per_atom": 0, "magnetic_order": "antiferromagnetic", "kind_of_order_is_decided_in_this_method": false}, "notes_on_the_results": {"notes": ["The anisotropy is not settled, since the spins' response to spin–orbit coupling comes out unstable. An unstable response may be the method's fault, or the calculated collinear order may be no minimum.", "The remaining notes are on the crystal's structure and ground state.", "The magnetic order is undecided, since the lowest states are too close to rank with confidence."]}, "run_times": {"this_calculation": ["r²SCAN single point with force-theorem magnetic anisotropy, stopped by an error, 3 runs (72 atoms, 12 k-points, spin-polarised): 3.8 to 8.5 min each on 16 vCPUs (AMD EPYC), summing to 17 min."]}}